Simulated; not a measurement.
{"material": "amorphous Si₆₇H₂₅C₈ at 2.216 g/cm³", "family": "covalent amorphous films", "design": {"base": "Si", "second": "H", "second_percent": 25, "third": "C", "third_percent": 8, "fourth": null, "fourth_percent": 0, "packing": 99}, "nominal_atomic_percent": {"C": 8.0, "H": 25.0, "Si": 67.0}, "method": "One cell of this glass, which learned potentials quenched from the melt and DFT then relaxed. One cell's values scatter about the glass's. Springs hindered gas molecules from forming while it was hot, and where there is Si they also hinder any O from bonding to C or H. The density is an input. So fast a quench leaves far more dangling bonds than a real film has, and the composition may really crystallise or unmix. VASP then calculated the cells in r²SCAN+rVV10 at one k-point, without spin. A learned potential proposes how the ions follow a strain or a field, and directions in which it slides are pinned. That can leave one cell's modulus a fifth too high. The moduli are Voigt's averages, an upper bound. Neighbours are counted within 0.4 Å of the sum of their covalent radii but not across four-membered rings, and their means are over the atoms other than hydrogen. The mean bond length averages each kind of bond's median, and leaves out bonds to hydrogen. The formation energy is from the elements' crystals and molecules, with no correction. The electrons' responses are plain r²SCAN's. The spectrum is of independent electrons on a finer mesh, with the empty bands raised by HSE06's shift. The index is at 633 nm, from ε∞ in a finite field, with that spectrum's dispersion.", "check_against_measurements": {"summary": "Against measurements on deposited films, at their measured densities, this method's mean error, and its root-mean-square error in a change, were: Young's modulus 15% high and 31% (9 cases, and 4 with no value); index 31% high and 76% (10 cases, and 7 with no value); dielectric constant κ 4% low and 23% (13 cases, and 1 with no value). Over amorphous materials of all sorts, they were 1% high and 2% for 50 bond lengths, and 1% high and 13% for 53 coordination numbers. The index did no better than predicting no change. No formation energy or thermal conductivity was compared.", "properties": {"Young's modulus": {"bar": "missed, with an error in a change of 31%, against a bar of 22% and 143% for predicting no change", "least_change_taken_as_resolved": "37%"}, "dielectric constant κ": {"bar": "missed, with an error in a change of 23%, against a bar of 15% and 40% for predicting no change", "least_change_taken_as_resolved": "27%"}, "mean bond length": {"bar": "missed, with an error in a change of 2.7% among films, against a bar of 2% and 22% for predicting no change", "least_change_taken_as_resolved": "4%"}, "mean coordination number": {"bar": "missed, with an error in a change of 13% (15% among films), against a bar of 10% and 69% for predicting no change", "least_change_taken_as_resolved": "17%"}}, "failed": {"refractive index": "an error in a change of 76%, against a bar of 3.5% and 18% for predicting no change"}}, "caution": "Some of these results are doubtful; see the notes after them.", "atoms_in_the_cell": {"C": 10, "H": 30, "Si": 81}, "density_g_per_cm3": 2.216, "youngs_modulus_gpa": 98.423, "mean_coordination": 4.0, "mean_bond_length_angstrom": 2.301, "formation_energy_ev_per_atom": 0.204, "pressure_gpa": 1.949, "bulk_modulus_gpa": 67.323, "shear_modulus_gpa": 39.171, "hse06_gap_between_levels_at_gamma_ev": 0.39, "failures": ["It gave no response to a field. Its ε∞ was very uneven or far too large, as a level in the gap can make it, and is left out."], "structure_from_the_learned_potential": {"cubic_cell_side_angstrom": 12.203, "positions_angstrom": {"C": [[9.315, 0.915, 5.152], [9.525, 8.227, 3.555], [7.235, 10.84, 11.661], [7.684, 2.191, 11.541], [9.964, 4.641, 0.659], [7.856, 10.278, 5.078], [11.052, 5.176, 0.08], [10.869, 10.853, 4.293], [10.823, 7.891, 2.846], [8.836, 0.562, 3.716]], "H": [[11.618, 7.68, 3.566], [8.737, 8.451, 2.833], [4.993, 10.141, 0.2], [8.402, 2.684, 12.19], [9.01, 10.453, 2.355], [7.763, 10.643, 6.103], [7.85, 2.596, 10.542], [5.757, 12.12, 1.364], [9.406, 1.995, 5.297], [9.003, 5.096, 0.447], [5.937, 7.683, 5.788], [9.184, 7.344, 4.106], [7.012, 9.922, 12.202], [6.292, 11.329, 11.418], [8.368, 6.722, 1.434], [9.487, 8.552, 0.065], [5.05, 10.672, 3.785], [10.883, 11.673, 10.169], [11.169, 8.71, 2.21], [7.907, 1.128, 11.524], [7.167, 9.431, 5.001], [10.899, 6.064, 11.664], [8.833, 11.771, 7.519], [9.743, 11.372, 12.041], [6.913, 11.115, 2.615], [10.721, 7.007, 2.211], [11.803, 10.327, 4.093], [8.596, 0.586, 5.904], [7.471, 1.464, 1.656], [7.787, 11.483, 0.136]], "Si": [[10.899, 11.766, 0.68], [2.647, 1.93, 9.549], [7.708, 3.746, 7.81], [5.525, 0.734, 4.81], [11.034, 0.164, 5.37], [1.926, 6.572, 0.44], [6.7, 9.358, 8.589], [1.287, 6.216, 6.826], [4.565, 7.677, 5.205], [11.25, 2.524, 10.381], [8.256, 7.78, 7.74], [2.005, 6.924, 2.794], [10.152, 3.182, 1.788], [5.314, 5.466, 7.161], [4.333, 3.82, 5.936], [0.653, 4.66, 0.097], [1.367, 4.784, 3.482], [2.061, 4.358, 5.719], [5.382, 7.766, 1.938], [0.136, 1.891, 4.582], [4.204, 6.27, 3.313], [6.02, 4.94, 0.466], [4.976, 2.261, 9.873], [11.902, 9.066, 10.331], [5.922, 2.615, 12.013], [10.248, 8.615, 6.806], [3.035, 10.553, 9.054], [10.195, 4.797, 5.207], [8.911, 6.668, 9.705], [5.067, 11.028, 7.978], [10.746, 5.563, 8.582], [6.159, 2.333, 6.44], [12.19, 12.016, 7.448], [7.171, 6.239, 2.172], [4.607, 9.264, 3.545], [2.131, 1.016, 7.373], [3.416, 8.655, 10.357], [5.56, 7.804, 9.858], [11.416, 1.774, 0.437], [2.29, 9.262, 3.339], [4.799, 3.975, 3.659], [1.401, 7.477, 10.557], [9.648, 8.638, 10.785], [11.181, 6.534, 6.456], [11.868, 0.452, 9.633], [0.843, 5.726, 9.09], [1.126, 3.681, 10.172], [7.316, 11.655, 3.928], [10.766, 3.591, 7.242], [8.179, 10.439, 10.101], [8.014, 5.321, 4.39], [8.434, 0.235, 8.79], [1.909, 0.801, 3.635], [6.167, 0.845, 8.395], [4.062, 9.002, 0.344], [6.786, 5.925, 10.619], [9.485, 2.388, 8.762], [2.853, 0.068, 0.402], [11.48, 3.786, 3.567], [9.964, 11.51, 2.808], [2.894, 7.861, 6.817], [4.822, 1.046, 1.168], [3.501, 4.853, 9.918], [7.522, 5.854, 6.603], [3.676, 5.032, 0.124], [4.002, 6.754, 8.544], [2.172, 3.668, 1.542], [2.229, 10.162, 1.219], [8.298, 2.051, 2.734], [2.093, 10.924, 5.0], [0.478, 10.553, 11.943], [11.875, 9.73, 8.06], [9.597, 9.59, 4.832], [3.907, 11.882, 6.118], [5.842, 4.332, 9.155], [1.872, 12.031, 10.483], [1.35, 1.479, 1.416], [1.775, 9.862, 7.146], [0.718, 2.743, 6.613], [4.078, 1.758, 3.274], [6.958, 3.304, 4.2]]}}, "structure_relaxed_by_dft": {"cubic_cell_side_angstrom": 12.203, "positions_angstrom": {"C": [[9.289, 0.906, 5.151], [9.544, 8.214, 3.571], [7.183, 10.824, 11.659], [7.753, 2.157, 11.532], [9.955, 4.636, 0.655], [7.855, 10.266, 5.056], [11.036, 5.16, 0.045], [10.87, 10.854, 4.292], [10.846, 7.905, 2.85], [8.827, 0.551, 3.698]], "H": [[11.65, 7.707, 3.571], [8.739, 8.431, 2.859], [4.978, 10.202, 0.338], [8.5, 2.644, 12.16], [9.004, 10.427, 2.37], [7.734, 10.614, 6.089], [7.884, 2.57, 10.526], [5.746, 12.106, 1.404], [9.36, 1.991, 5.299], [8.982, 5.067, 0.421], [5.928, 7.731, 5.823], [9.225, 7.323, 4.131], [6.936, 9.886, 12.164], [6.249, 11.329, 11.396], [8.407, 6.773, 1.35], [9.475, 8.583, 0.071], [5.05, 10.684, 3.74], [10.886, 11.682, 10.255], [11.171, 8.742, 2.218], [7.958, 1.086, 11.508], [7.177, 9.407, 4.954], [10.877, 6.021, 11.585], [8.789, 11.723, 7.489], [9.676, 11.404, 12.052], [6.911, 11.101, 2.591], [10.757, 7.022, 2.205], [11.809, 10.332, 4.084], [8.566, 0.559, 5.898], [7.454, 1.5, 1.643], [7.721, 11.443, 0.176]], "Si": [[10.854, 11.769, 0.675], [2.669, 2.002, 9.571], [7.729, 3.724, 7.733], [5.509, 0.684, 4.805], [11.012, 0.163, 5.384], [1.943, 6.583, 0.398], [6.69, 9.372, 8.573], [1.291, 6.216, 6.814], [4.568, 7.692, 5.205], [11.234, 2.544, 10.408], [8.233, 7.799, 7.711], [2.059, 6.899, 2.777], [10.144, 3.188, 1.819], [5.342, 5.439, 7.16], [4.356, 3.78, 5.978], [0.647, 4.679, 0.085], [1.39, 4.775, 3.464], [2.096, 4.353, 5.709], [5.385, 7.779, 1.931], [0.126, 1.897, 4.628], [4.255, 6.252, 3.335], [6.041, 4.954, 0.437], [5.016, 2.256, 9.925], [11.905, 9.053, 10.332], [5.992, 2.597, 12.039], [10.249, 8.626, 6.816], [3.01, 10.577, 9.105], [10.188, 4.831, 5.203], [8.899, 6.705, 9.695], [5.033, 11.039, 8.02], [10.736, 5.588, 8.585], [6.159, 2.266, 6.416], [12.143, 12.051, 7.486], [7.204, 6.311, 2.099], [4.607, 9.276, 3.536], [2.106, 1.025, 7.407], [3.459, 8.715, 10.403], [5.525, 7.8, 9.813], [11.399, 1.773, 0.474], [2.291, 9.245, 3.342], [4.845, 3.962, 3.717], [1.453, 7.501, 10.521], [9.647, 8.656, 10.787], [11.181, 6.55, 6.457], [11.855, 0.464, 9.69], [0.851, 5.731, 9.078], [1.089, 3.692, 10.164], [7.31, 11.64, 3.909], [10.78, 3.592, 7.257], [8.162, 10.442, 10.107], [8.009, 5.374, 4.313], [8.422, 0.19, 8.772], [1.902, 0.806, 3.69], [6.151, 0.834, 8.439], [4.04, 9.054, 0.385], [6.79, 5.942, 10.583], [9.51, 2.348, 8.757], [2.832, 0.072, 0.432], [11.481, 3.791, 3.593], [9.958, 11.493, 2.804], [2.886, 7.888, 6.802], [4.825, 1.042, 1.175], [3.574, 4.763, 9.813], [7.517, 5.874, 6.545], [3.684, 5.014, 0.054], [4.019, 6.743, 8.463], [2.164, 3.669, 1.508], [2.182, 10.157, 1.235], [8.282, 2.057, 2.74], [2.098, 10.874, 5.022], [0.438, 10.552, 11.936], [11.85, 9.765, 8.085], [9.601, 9.589, 4.839], [3.916, 11.847, 6.124], [5.915, 4.318, 9.158], [1.842, 12.036, 10.527], [1.33, 1.482, 1.463], [1.762, 9.868, 7.185], [0.734, 2.777, 6.648], [4.08, 1.767, 3.289], [7.02, 3.324, 4.237]]}}, "notes_on_the_results": {"known_limit": "A later test found that the cells of amorphous Si₆₇H₂₅C₈ at 2.216 g/cm³ (a packing of 99) have partly unmixed. On average, Si is 94% of the atoms in a cell's richer half and 48% in the other, where a random mix would give about 74% and 60%. The means over the cells may therefore depend on their size, and needn't be a uniform film's. "}, "run_times": ["melt and quenches on learned NEPs in LAMMPS, and an anneal on PET-MAD-S 1.6, 6 runs (119 to 121 atoms): 6,244 to 7,835 s each on 4 vCPUs (AMD EPYC).", "r²SCAN+rVV10 relaxation in VASP, 6 runs (119 to 121 atoms): 317 to 716 s each on 16 vCPUs (AMD EPYC, Intel Xeon).", "r²SCAN response to a field in VASP, 3 runs (119 to 121 atoms): 1,183 to 2,536 s each on 16 vCPUs (AMD EPYC, Intel Xeon).", "r²SCAN+rVV10 force constants in VASP, 3 runs (119 to 121 atoms): 438 to 765 s each on 16 vCPUs (AMD EPYC, Intel Xeon).", "r²SCAN+rVV10 elastic constants in VASP, 6 runs (119 to 121 atoms): 788 to 2,378 s each on 16 vCPUs (AMD EPYC, Intel Xeon).", "HSE06 levels in VASP, 4 runs (119 to 121 atoms): 95 to 521 s each on 16 vCPUs (AMD EPYC, Intel Xeon).", "r²SCAN optical spectrum in VASP, 4 runs (119 to 121 atoms): 379 to 663 s each on 16 vCPUs (AMD EPYC).", "r²SCAN response to a field in VASP, with no result: 138 s on 16 vCPUs (AMD EPYC)."]}